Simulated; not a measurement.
{"formula": "SrCaMg30O32", "space_group": "P4/mmm", "property": "electric field gradients and quadrupole couplings", "method": {"name": "r²SCAN", "program": "dft", "known_error": "In our tests on 74 crystals, 83 quadrupole couplings of various elements lay typically 10% from the measured ones, and within 25% four times in five, though small ones can be far off."}, "notes": ["The gradients are for atoms at rest. Vzz is the tensor's principal value of largest size. A coupling is the size of eQVzz/h, for the isotope's tabulated quadrupole moment Q (Stone, IAEA, INDC(NDS)-0833, 2021). A site's number counts its element's sites in the structure's order.", "The remaining notes are on the crystal's structure and ground state.", "The gap in r²SCAN is typically 20 to 30% too narrow, by our tests."], "caution": "Some of these results are doubtful; see the notes after them.", "structure": {"cell": {"a": 8.54, "c": 8.536}, "sites": [["Sr", "1a", 0, 0, 0], ["Ca", "1c", 0.5, 0.5, 0], ["Mg", "1b", 0, 0, 0.5], ["Mg", "1d", 0.5, 0.5, 0.5], ["Mg", "2e", 0, 0.5, 0.5], ["Mg", "2f", 0, 0.5, 0], ["Mg", "4j", 0.2521, 0.2521, 0], ["Mg", "4k", 0.2502, 0.2502, 0.5], ["Mg", "8s", 0.2549, 0, 0.2555], ["Mg", "8t", 0.2473, 0.5, 0.2536], ["O", "2g", 0, 0, 0.2705], ["O", "2h", 0.5, 0.5, 0.2628], ["O", "4i", 0, 0.5, 0.256], ["O", "4l", 0.269, 0, 0], ["O", "4m", 0.2532, 0, 0.5], ["O", "4n", 0.2403, 0.5, 0], ["O", "4o", 0.2489, 0.5, 0.5], ["O", "8r", 0.2499, 0.2499, 0.25]], "relaxed_in": "r²SCAN", "starting_structure": "a calculated one from the Materials Project"}, "values": {"sites": {"Sr": {"Vzz_1e21_V_per_m2": 0.83, "asymmetry": 0.0, "isotope": "87Sr", "quadrupole_coupling_size_MHz": 6.1, "highest_NQR_line_MHz": 1.02}, "Ca": {"Vzz_1e21_V_per_m2": 0.83, "asymmetry": 0.0, "isotope": "43Ca", "quadrupole_coupling_size_MHz": 0.823, "highest_NQR_line_MHz": 0.176}, "Mg1": {"Vzz_1e21_V_per_m2": -3.13, "asymmetry": 0.0, "Vzz_axis": "along c (towards a neighbouring O)", "isotope": "25Mg", "quadrupole_coupling_size_MHz": 15.1, "highest_NQR_line_MHz": 4.52}, "Mg2": {"Vzz_1e21_V_per_m2": -1.72, "asymmetry": 0.0, "Vzz_axis": "along c (towards a neighbouring O)", "isotope": "25Mg", "quadrupole_coupling_size_MHz": 8.29, "highest_NQR_line_MHz": 2.49}, "Mg3": {"Vzz_1e21_V_per_m2": -0.46, "asymmetry": 0.76, "Vzz_axis": "along c (towards a neighbouring O)", "isotope": "25Mg", "quadrupole_coupling_size_MHz": 2.22, "highest_NQR_line_MHz": 0.611}, "Mg4": {"Vzz_1e21_V_per_m2": 2.43, "asymmetry": 0.85, "Vzz_axis": "along c (towards a neighbouring O)", "isotope": "25Mg", "quadrupole_coupling_size_MHz": 11.7, "highest_NQR_line_MHz": 3.16}, "Mg5": {"Vzz_1e21_V_per_m2": 0.51, "asymmetry": 0.93, "Vzz_axis": "at right angles to c", "isotope": "25Mg", "quadrupole_coupling_size_MHz": 2.43, "highest_NQR_line_MHz": 0.65}, "Mg6": {"Vzz_1e21_V_per_m2": -0.08, "asymmetry": 0.03, "Vzz_axis": "at right angles to c", "isotope": "25Mg", "quadrupole_coupling_size_MHz": 0.385, "highest_NQR_line_MHz": 0.115}, "Mg7": {"Vzz_1e21_V_per_m2": -0.29, "asymmetry": 0.62, "Vzz_axis": "at 42° to its shortest bond (to O)", "isotope": "25Mg", "quadrupole_coupling_size_MHz": 1.4, "highest_NQR_line_MHz": 0.395}, "Mg8": {"Vzz_1e21_V_per_m2": -0.168, "asymmetry": 0.17, "Vzz_axis": "at 40° to its shortest bond (to O)", "isotope": "25Mg", "quadrupole_coupling_size_MHz": 0.808, "highest_NQR_line_MHz": 0.241}, "O1": {"Vzz_1e21_V_per_m2": -4.0, "asymmetry": 0.0, "isotope": "17O", "quadrupole_coupling_size_MHz": 2.48, "highest_NQR_line_MHz": 0.743}, "O2": {"Vzz_1e21_V_per_m2": -2.63, "asymmetry": 0.0, "isotope": "17O", "quadrupole_coupling_size_MHz": 1.63, "highest_NQR_line_MHz": 0.488}, "O3": {"Vzz_1e21_V_per_m2": -0.63, "asymmetry": 0.61, "isotope": "17O", "quadrupole_coupling_size_MHz": 0.391, "highest_NQR_line_MHz": 0.11}, "O4": {"Vzz_1e21_V_per_m2": -4.24, "asymmetry": 0.13, "isotope": "17O", "quadrupole_coupling_size_MHz": 2.62, "highest_NQR_line_MHz": 0.784}, "O5": {"Vzz_1e21_V_per_m2": 0.71, "asymmetry": 0.35, "isotope": "17O", "quadrupole_coupling_size_MHz": 0.441, "highest_NQR_line_MHz": 0.129}, "O6": {"Vzz_1e21_V_per_m2": -2.99, "asymmetry": 0.31, "isotope": "17O", "quadrupole_coupling_size_MHz": 1.85, "highest_NQR_line_MHz": 0.546}, "O7": {"Vzz_1e21_V_per_m2": 0.48, "asymmetry": 0.71, "isotope": "17O", "quadrupole_coupling_size_MHz": 0.295, "highest_NQR_line_MHz": 0.082}, "O8": {"Vzz_1e21_V_per_m2": 0.13, "asymmetry": 0.42, "isotope": "17O", "quadrupole_coupling_size_MHz": 0.08, "highest_NQR_line_MHz": 0.023}}}, "ground_state": {"method": "r²SCAN", "program": "dft", "energy_above_hull_meV_per_atom": 58, "magnetic_order": "none"}, "notes_on_the_results": {"notes": ["Where the asymmetry is near 1, Vzz's sign and axis say little.", "The remaining notes are on the crystal's structure and ground state.", "Learned potentials relaxed some other structures of this formula and put them higher, and DFT didn't calculate them, so one may still be lower."]}, "run_times": {"this_property": ["r²SCAN single point with electric field gradients (64 atoms, 54 k-points): 13 s on 16 vCPUs (Intel Xeon)."]}}